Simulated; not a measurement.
{"material": "amorphous SiO₂/largely crystalline HfO₂ with an oxide layer of 75% Ti and 25% Pm", "family": "dipole layers between amorphous silica and largely crystalline hafnia", "design": {"dopant": "Ti", "codopant": "Pm", "share": 25}, "added_cations_1e14_per_cm2": {"Pm": 1.81, "Ti": 5.44}, "method": "Learned potentials made this structure. NEP89 quenched the two films, and PET-MAD relaxed them, and then, with every mass set to 25 u, melted the middle of the stack at 5000 K, held it at 3200 K for 4.5 ps, cooled it to 1400 K in 9 ps and then to 100 K, and relaxed it. r²SCAN in our DFT code at 500 eV (PAW, Γ point, dipole correction) then relaxed it for up to 12 steps, towards 0.12 eV/Å. Atoms tagged 0 stayed where the potentials put them, and those tagged 2 moved as one body. The undoped stacks' and crystalline oxides' values were calculated beforehand in our DFT code, with the same PAW files. A threshold shift is the vacuum step of a blank, which is the same stack with a layer of HfO₂, less this stack's. The learned potential is poor for open 4f shells, so it melted La in place of Pm, and only the DFT relaxation tells the two apart. There Pm is trivalent, with its 4f electrons held in the core, so their levels are left out of the gap.", "check_against_measurements": "This method missed its check: for six elements, differences between mean shifts were 0.32 V off, where 0.25 was allowed and predicting no change gives 0.44. That supports a large change's direction, and not its size. The other quantities are unchecked. No measured shift was compared for Pm. Measured with Ti alone, in other stacks: about +0.25 V for 1 nm of its oxide (Maeng et al., Applied Physics Letters 96, 082905, 2010).", "limits": "There is no silicon channel, gate metal or fixed charge, and the layer was put at the interface by hand. The potentials have no explicit long-range electrostatics. PET-MAD's energies favour large dipoles more than r²SCAN's do, so it probably exaggerates differences between layers. The slab's free faces can set its gap. The melt's height is fixed by an assumed volume for each oxide, which the added thickness mostly repeats.", "note": "This is one small glass. Its step scatters from glass to glass by 0.6 to 1.2 V, depending on the layer, so only the mean of many is a prediction. A state's shares are as our DFT code divides it among the atoms, and another division would give other shares.", "caution": "Some of these results are doubtful; see the notes after them.", "zero_of_the_shifts": "The blank only adds HfO₂ to HfO₂, which should shift nothing, yet its vacuum step lies 0.26 ± 0.05 V from that of the stack with no layer, for an unknown cause. So the zero of these shifts is unsure by about that much, and those from the blank were mostly more negative than the measured ones. This layer's mean shift is negative from the blank and positive from the stack with no layer, so the calculation doesn't show which way it moves a threshold.", "threshold_shift_of_all_cells_V": {"mean": -0.133, "standard_error": 0.073, "cells": 127, "mean_from_the_stack_with_no_layer": 0.135}, "r2SCAN": {"vacuum_step_hafnia_less_silica_eV": -0.703, "slab_gap_eV": 3.202, "highest_filled_state_shares": {"Si": 0.0, "O": 0.95, "Hf": 0.04, "Ti": 0.01, "Pm": 0.0}, "lowest_empty_state_shares": {"Si": 0.0, "O": 0.21, "Hf": 0.01, "Ti": 0.76, "Pm": 0.01}, "threshold_shift_V": 0.306, "largest_force_left_eV_per_angstrom": 0.115, "dopants": {"Pm": {"effective_coordination_number": 5.51, "oxygen_bond_angstrom": 2.409, "share_of_its_oxygens_on_Si": 0.45, "share_of_its_oxygens_on_Hf": 0.36}, "Ti": {"effective_coordination_number": 4.75, "oxygen_bond_angstrom": 1.911, "share_of_its_oxygens_on_Si": 0.27, "share_of_its_oxygens_on_Hf": 0.62}}, "Si_O_Si_bridges": 45, "oxygens_on_one_Si": 8, "O_O_bonds": 0}, "structure_from_the_learned_potentials": {"cell_angstrom": [10.5, 10.5, 30.0], "elements": "Si O O Si Si Si Si O O Si Si O Si O O O O O O Si O O Si O O O O Si O Si O Si O O O O O O Si O O O Si O Si O Si Si O Si O Si Si O O Si O O O O O O O Si O Si O O O O O O O O O O Hf O O O O O O Hf Hf O Hf Hf Hf Hf O Hf O O Hf Hf Hf O O O O O O Hf Hf O O O O O O O Hf O O Hf O O O O O Hf O Hf O O O O O O O Hf O Hf O Hf Hf O O O Hf O Hf Hf O Ti O O O Ti O Ti Pm Ti O O O O O Ti O O O O O Pm Ti", "tags": "11100111110010101000110110011010100010101011100001110010100110110111010111121121121111111211121121112122112111212211122121112212122112112111221111111111111111111111111", "positions_angstrom": [[9.522, 10.327, 13.68], [4.666, 5.016, 10.316], [3.259, 7.149, 10.73], [3.596, 3.694, 6.657], [5.059, 10.08, 8.477], [5.69, 6.315, 13.331], [9.231, 4.197, 11.836], [3.091, 6.704, 15.201], [0.114, 3.527, 11.475], [2.24, 8.169, 11.536], [6.963, 6.134, 8.244], [6.933, 4.547, 8.535], [0.73, 0.212, 11.048], [4.485, 0.013, 5.266], [6.443, 9.026, 11.394], [4.47, 0.942, 7.781], [2.4, 10.08, 14.214], [0.477, 1.61, 7.924], [4.698, 9.013, 7.329], [1.615, 8.083, 7.116], [0.495, 5.842, 14.733], [10.101, 5.98, 9.392], [4.222, 6.594, 6.61], [8.097, 3.724, 10.781], [6.437, 5.169, 14.208], [10.227, 4.294, 7.266], [6.672, 10.283, 8.643], [5.036, 9.791, 11.519], [4.227, 5.67, 12.811], [5.058, 1.201, 6.263], [6.67, 6.559, 12.069], [3.952, 9.093, 5.865], [10.213, 0.105, 9.791], [4.401, 7.62, 5.329], [2.312, 8.982, 5.906], [0.42, 6.954, 7.043], [2.127, 7.547, 13.109], [8.428, 6.353, 7.542], [4.452, 3.51, 9.725], [5.656, 6.439, 7.352], [0.786, 7.562, 11.056], [4.059, 3.789, 8.204], [1.625, 3.321, 10.758], [3.312, 2.848, 10.646], [7.27, 3.276, 9.471], [4.502, 2.638, 5.813], [7.608, 0.792, 7.744], [0.862, 3.185, 7.741], [8.03, 2.126, 8.616], [7.148, 7.651, 10.96], [1.973, 9.679, 10.973], [9.933, 6.834, 10.765], [9.959, 5.845, 7.782], [2.048, 3.235, 6.641], [10.39, 10.32, 12.346], [10.395, 0.1, 8.178], [6.716, 7.081, 9.521], [1.39, 3.783, 9.168], [3.802, 5.15, 6.008], [4.501, 9.962, 9.985], [1.458, 1.652, 11.264], [8.996, 0.065, 7.315], [1.154, 8.742, 16.158], [3.572, 5.672, 11.276], [0.916, 9.347, 7.917], [7.52, 3.972, 14.453], [5.825, 2.675, 9.914], [6.764, 2.56, 14.404], [6.688, 1.162, 6.428], [9.458, 5.787, 11.904], [2.917, 7.122, 7.524], [8.728, 7.923, 10.817], [3.929, 10.331, 20.767], [1.495, 3.508, 19.973], [8.22, 7.005, 15.966], [6.721, 0.23, 24.734], [3.885, 7.218, 17.085], [6.508, 1.837, 19.954], [8.651, 6.006, 23.093], [8.277, 10.036, 19.835], [0.418, 8.954, 19.77], [9.915, 3.966, 22.352], [9.192, 9.04, 17.415], [7.825, 2.685, 18.69], [7.41, 5.522, 17.43], [10.49, 6.485, 17.512], [1.888, 1.85, 18.442], [5.014, 6.846, 20.257], [0.174, 2.307, 21.267], [5.249, 5.806, 23.603], [6.337, 8.348, 20.882], [5.553, 2.287, 21.792], [3.848, 2.2, 17.868], [3.562, 9.397, 23.561], [6.249, 10.122, 19.945], [10.319, 5.902, 21.83], [7.588, 7.584, 22.387], [4.223, 2.905, 20.388], [8.34, 1.243, 17.43], [6.322, 3.604, 17.572], [6.634, 4.807, 24.577], [5.881, 7.052, 16.863], [0.354, 7.507, 22.857], [5.481, 9.848, 23.543], [2.618, 9.098, 19.568], [4.534, 8.29, 18.894], [7.395, 2.672, 22.644], [6.119, 6.08, 21.837], [0.466, 0.711, 17.567], [3.285, 7.738, 21.113], [1.973, 2.469, 22.478], [9.111, 7.546, 20.976], [2.726, 0.541, 22.306], [6.047, 7.876, 23.713], [1.14, 3.632, 17.499], [4.418, 0.421, 16.856], [3.457, 5.319, 19.94], [6.367, 0.262, 21.926], [4.607, 4.093, 22.58], [8.571, 4.492, 18.666], [3.495, 6.537, 24.105], [2.883, 4.053, 21.525], [7.964, 7.212, 18.566], [7.209, 8.611, 16.704], [8.53, 9.263, 23.005], [9.874, 0.798, 22.448], [2.235, 1.501, 15.945], [8.886, 2.393, 24.683], [10.333, 0.853, 14.739], [1.822, 5.632, 22.071], [4.442, 1.283, 23.13], [1.589, 5.359, 18.562], [2.193, 4.831, 11.572], [8.163, 0.922, 23.564], [0.202, 6.039, 19.876], [10.153, 9.28, 21.736], [8.288, 4.049, 23.778], [3.979, 9.025, 16.044], [1.54, 0.88, 20.391], [5.883, 5.562, 19.012], [2.445, 7.665, 22.861], [1.44, 9.596, 22.609], [10.182, 7.483, 15.676], [4.605, 3.974, 18.593], [2.844, 10.407, 18.096], [9.37, 0.16, 18.402], [3.453, 5.173, 17.422], [2.303, 7.351, 18.402], [4.75, 1.132, 15.043], [1.214, 10.499, 15.72], [5.266, 7.674, 14.072], [6.468, 0.774, 14.076], [0.167, 3.352, 15.48], [3.496, 8.449, 14.23], [2.168, 3.887, 14.213], [9.545, 1.923, 19.666], [8.095, 0.459, 13.314], [6.749, 9.927, 15.32], [8.766, 3.827, 13.368], [9.697, 7.487, 18.961], [5.29, 0.593, 12.492], [6.024, 10.186, 17.894], [8.313, 4.266, 15.846], [9.522, 8.875, 14.367], [3.866, 8.978, 12.324], [3.165, 1.672, 13.508], [2.143, 5.676, 13.958]]}, "structure_after_r2SCAN": {"cell_angstrom": [10.5, 10.5, 30.0], "elements": "Si O O Si Si Si Si O O Si Si O Si O O O O O O Si O O Si O O O O Si O Si O Si O O O O O O Si O O O Si O Si O Si Si O Si O Si Si O O Si O O O O O O O Si O Si O O O O O O O O O O Hf O O O O O O Hf Hf O Hf Hf Hf Hf O Hf O O Hf Hf Hf O O O O O O Hf Hf O O O O O O O Hf O O Hf O O O O O Hf O Hf O O O O O O O Hf O Hf O Hf Hf O O O Hf O Hf Hf O Ti O O O Ti O Ti Pm Ti O O O O O Ti O O O O O Pm Ti", "tags": "11100111110010101000110110011010100010101011100001110010100110110111010111121121121111111211121121112122112111212211122121112212122112112111221111111111111111111111111", "positions_angstrom": [[9.429, 10.348, 13.566], [4.681, 4.962, 10.317], [3.238, 7.079, 10.653], [3.596, 3.694, 6.657], [5.059, 10.08, 8.477], [5.686, 6.241, 13.307], [9.242, 4.162, 11.811], [3.011, 6.572, 15.084], [0.117, 3.473, 11.456], [2.239, 8.118, 11.469], [6.963, 6.134, 8.244], [6.933, 4.547, 8.535], [0.74, 0.178, 11.03], [4.485, 0.013, 5.266], [6.399, 8.985, 11.4], [4.47, 0.942, 7.781], [2.306, 9.956, 14.091], [0.477, 1.61, 7.924], [4.698, 9.013, 7.329], [1.615, 8.083, 7.116], [0.429, 5.709, 14.636], [10.058, 5.938, 9.395], [4.222, 6.594, 6.61], [8.091, 3.728, 10.767], [6.427, 5.073, 14.176], [10.227, 4.294, 7.266], [6.672, 10.283, 8.643], [4.974, 9.725, 11.49], [4.231, 5.612, 12.77], [5.058, 1.201, 6.263], [6.679, 6.51, 12.063], [3.952, 9.093, 5.865], [10.212, 0.118, 9.783], [4.401, 7.62, 5.329], [2.312, 8.982, 5.906], [0.42, 6.954, 7.043], [2.079, 7.428, 13.022], [8.428, 6.353, 7.542], [4.452, 3.469, 9.715], [5.656, 6.439, 7.352], [0.779, 7.549, 10.96], [4.059, 3.789, 8.204], [1.633, 3.281, 10.748], [3.302, 2.808, 10.622], [7.264, 3.271, 9.462], [4.502, 2.638, 5.813], [7.608, 0.792, 7.744], [0.862, 3.185, 7.741], [8.03, 2.126, 8.616], [7.132, 7.623, 10.969], [1.972, 9.642, 10.92], [9.921, 6.806, 10.755], [9.959, 5.845, 7.782], [2.048, 3.235, 6.641], [10.362, 10.239, 12.282], [10.395, 0.1, 8.178], [6.713, 7.078, 9.52], [1.39, 3.783, 9.168], [3.802, 5.15, 6.008], [4.469, 9.922, 9.96], [1.474, 1.607, 11.316], [8.996, 0.065, 7.315], [1.084, 8.607, 16.052], [3.575, 5.63, 11.246], [0.916, 9.347, 7.917], [7.513, 3.869, 14.404], [5.829, 2.646, 9.904], [6.741, 2.473, 14.339], [6.688, 1.162, 6.428], [9.506, 5.748, 11.911], [2.917, 7.122, 7.524], [8.715, 7.889, 10.855], [3.752, 10.195, 20.612], [1.308, 3.385, 19.808], [8.109, 6.919, 15.788], [6.535, 0.094, 24.57], [3.761, 7.073, 16.973], [6.342, 1.706, 19.788], [8.465, 5.871, 22.93], [8.115, 9.894, 19.661], [0.269, 8.801, 19.634], [9.729, 3.83, 22.188], [9.063, 8.919, 17.257], [7.645, 2.558, 18.526], [7.271, 5.41, 17.292], [10.331, 6.389, 17.37], [1.689, 1.726, 18.296], [4.834, 6.714, 20.11], [-0.016, 2.18, 21.116], [5.062, 5.671, 23.439], [6.172, 8.209, 20.716], [5.364, 2.159, 21.631], [3.649, 2.088, 17.728], [3.375, 9.262, 23.398], [6.088, 9.984, 19.787], [10.136, 5.768, 21.671], [7.401, 7.449, 22.223], [4.05, 2.774, 20.226], [8.146, 1.099, 17.264], [6.163, 3.497, 17.402], [6.447, 4.672, 24.413], [5.758, 6.926, 16.724], [0.167, 7.372, 22.693], [5.295, 9.713, 23.379], [2.449, 8.959, 19.413], [4.373, 8.173, 18.755], [7.209, 2.537, 22.48], [5.926, 5.94, 21.671], [0.299, 0.59, 17.378], [3.119, 7.604, 20.968], [1.787, 2.334, 22.314], [8.923, 7.41, 20.814], [2.539, 0.406, 22.142], [5.86, 7.741, 23.55], [0.945, 3.5, 17.318], [4.243, 0.312, 16.743], [3.287, 5.183, 19.782], [6.18, 0.126, 21.762], [4.421, 3.958, 22.416], [8.331, 4.389, 18.62], [3.308, 6.402, 23.941], [2.7, 3.922, 21.362], [7.807, 7.12, 18.394], [7.072, 8.482, 16.546], [8.343, 9.128, 22.841], [9.687, 0.662, 22.285], [2.106, 1.346, 15.765], [8.699, 2.258, 24.519], [10.223, 0.923, 14.581], [1.635, 5.497, 21.907], [4.255, 1.148, 22.966], [1.402, 5.222, 18.388], [2.192, 4.79, 11.573], [7.977, 0.786, 23.4], [0.04, 5.918, 19.722], [9.97, 9.146, 21.587], [8.101, 3.913, 23.614], [3.864, 8.897, 15.948], [1.352, 0.759, 20.24], [5.689, 5.464, 18.831], [2.258, 7.529, 22.697], [1.253, 9.461, 22.446], [10.078, 7.385, 15.551], [4.434, 3.852, 18.424], [2.66, 10.291, 17.965], [9.201, 0.047, 18.218], [3.271, 5.024, 17.256], [2.158, 7.21, 18.253], [4.679, 1.071, 14.974], [1.047, 10.353, 15.54], [5.231, 7.589, 14.054], [6.383, 0.702, 13.996], [0.112, 3.242, 15.272], [3.435, 8.317, 14.151], [2.091, 3.723, 14.091], [9.381, 1.8, 19.487], [7.992, 0.403, 13.149], [6.68, 9.824, 15.164], [8.778, 3.756, 13.335], [9.536, 7.368, 18.836], [5.142, 0.536, 12.456], [5.849, 10.075, 17.742], [8.312, 4.125, 15.799], [9.518, 8.939, 14.354], [3.826, 8.85, 12.258], [3.059, 1.536, 13.498], [2.063, 5.536, 13.846]]}, "notes_on_the_results": {"known_limit": "Where our DFT code holds a lanthanide's 4f shell in the core, it uses pslibrary's PAW files with an added f projector. That projector was set by agreement with VASP, so a repeat in VASP isn't wholly independent. "}, "run_times": ["melt and quench of 2 cells with the learned potential PET-MAD, 64 runs (167 atoms): 2,032 to 8,424 s each on 4 vCPUs (AMD EPYC, Intel Xeon).", "r²SCAN relaxation in our DFT code, 128 runs (167 atoms): 123 to 1,285 s each on 16 vCPUs (AMD EPYC, Intel Xeon).", "HSE06 single point in our DFT code, 4 runs (167 atoms): 502 to 1,219 s each on 16 vCPUs (AMD EPYC, Intel Xeon)."]}